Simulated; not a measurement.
{"material": "amorphous Ge₂₀P₁₀Se₅₂Te₁₈", "nominal_atomic_percent": {"Ge": 20.0, "P": 10.0, "Se": 52.0, "Te": 18.0}, "how_its_cells_were_made": "A learned potential (a NEP) cooled 6 melts of about 100 atoms (starting temperature 1200 K) at 0.7 K/ps, under 0.3 GPa, and another, PET-MAD, annealed them. VASP, in r²SCAN+rVV10 without spin, then relaxed each glass's atoms and volume at 0 K. The melts were cooled under a load, which was chosen to bring six trial glasses near their measured densities. So fast a quench leaves more disorder than a real glass has, and the composition may really crystallise or unmix.", "cell": "Number 2 of 6. One cell's values scatter about the glass's.", "atoms_in_the_cell": {"Ge": 20, "P": 10, "Se": 52, "Te": 18}, "structure": {"method": "A learned potential's quench, last relaxed in r²SCAN+rVV10 by our DFT code.", "cubic_cell_side_angstrom": 14.584, "positions_angstrom": {"Ge": [[10.05, 13.65, 8.42], [2.11, 11.13, 12.05], [9.47, 7.93, 1.33], [1.02, 3.29, 3.89], [6.78, 5.04, 11.03], [12.74, 1.71, 7.58], [9.54, 11.53, 11.38], [14.52, 9.25, 3.0], [13.32, 6.92, 10.71], [11.44, 1.26, 10.94], [0.56, 0.33, 13.29], [9.8, 12.75, 4.95], [3.74, 4.58, 1.69], [0.56, 8.6, 5.94], [12.81, 2.29, 14.2], [6.9, 10.54, 4.48], [5.92, 10.51, 7.47], [4.8, 3.43, 13.58], [0.77, 0.38, 5.44], [12.85, 12.29, 4.36]], "P": [[0.45, 9.23, 9.35], [11.95, 5.54, 0.18], [6.64, 4.56, 3.67], [8.31, 8.21, 10.63], [3.09, 0.54, 5.38], [1.86, 13.67, 2.08], [5.74, 11.29, 11.05], [13.07, 12.36, 11.53], [9.79, 6.56, 10.16], [12.51, 7.27, 1.54]], "Se": [[14.56, 1.23, 3.39], [8.73, 4.67, 9.64], [7.02, 7.12, 12.16], [11.39, 14.06, 3.73], [6.17, 12.29, 9.02], [1.95, 9.56, 4.24], [0.12, 11.97, 13.24], [7.54, 9.16, 0.67], [4.92, 11.41, 5.53], [8.2, 12.14, 3.31], [2.51, 0.35, 0.36], [10.21, 11.36, 9.12], [9.32, 0.43, 10.2], [10.69, 7.58, 8.36], [9.68, 9.24, 12.1], [11.27, 11.03, 5.67], [10.77, 2.4, 12.91], [9.66, 5.65, 0.61], [11.95, 2.81, 5.6], [0.59, 5.8, 11.72], [13.26, 8.04, 4.6], [1.78, 6.82, 7.01], [1.38, 4.53, 1.91], [0.04, 7.93, 0.98], [11.4, 8.88, 0.36], [7.02, 3.38, 12.71], [3.07, 2.8, 5.07], [7.43, 12.49, 12.13], [1.65, 11.12, 9.74], [0.27, 12.68, 5.6], [5.0, 2.62, 1.26], [13.47, 14.58, 11.01], [4.58, 5.58, 3.69], [7.94, 9.71, 6.47], [11.2, 12.54, 12.85], [13.34, 9.29, 10.91], [4.83, 8.72, 8.59], [4.07, 12.58, 12.05], [12.48, 3.77, 1.5], [13.44, 11.25, 2.3], [6.27, 2.37, 4.35], [12.24, 13.98, 7.64], [8.52, 13.88, 6.63], [0.06, 2.92, 12.95], [11.31, 6.07, 11.77], [3.69, 14.03, 3.49], [13.23, 0.1, 0.34], [14.02, 10.04, 7.49], [9.78, 8.32, 3.67], [12.17, 3.01, 9.49], [3.97, 5.62, 14.13], [0.51, 1.62, 7.47]], "Te": [[8.73, 1.84, 3.94], [9.97, 6.0, 4.66], [5.76, 14.32, 14.56], [3.16, 2.31, 11.79], [6.09, 8.72, 2.72], [5.88, 2.61, 8.38], [4.18, 7.41, 6.48], [2.96, 8.96, 13.18], [12.86, 6.26, 8.2], [8.51, 14.11, 0.23], [7.51, 5.63, 5.78], [2.72, 11.38, 1.25], [9.04, 2.01, 1.24], [2.58, 7.3, 11.07], [4.77, 0.78, 10.3], [13.69, 4.6, 5.2], [5.42, 11.77, 1.18], [4.82, 4.88, 9.36]]}}, "density": {"method": "The volume that VASP's r²SCAN+rVV10 gave after the learned potential's quench.", "known_error": "It was about 4% under the measured density in 32 chalcogenide glasses and films.", "g_per_cm3": 4.37}, "thermal_conductivity": {"method": "Calculated by the harmonic theory of Allen and Feldman, in r²SCAN+rVV10 without spin, by our plane-wave PAW DFT code. That relaxed the cell's atoms again at its volume, to 0.003 eV/Å, and found its force constants by perturbation theory, at 300 eV and Γ. They were interpolated to 4×4×4 wavevectors, with the long-ranged forces of the Born charges. A mode's diffusivity sums its couplings to the others by the heat flux, and we gave that sum's delta function a Gaussian's standard deviation of 0.39 meV, which is four spacings of the lower half of the modes. The modes have Bose–Einstein statistics, and the structure is frozen at every temperature. Anharmonicity, the long free paths of sound waves, any electrons' heat and a film's interfaces are left out.", "known_error": "It usually reads low, and it failed its check on changes. For about 35 chalcogenide glasses and films at room temperature, it gave a median of about 0.75 of the measured value, and 0.6 to 1.15 for eight in ten. Most bulk selenides read about 0.7, as did Ge₂Sb₂Te₅, the best-measured film, while one laboratory's films and two Te-rich glasses mostly read high. It followed the changes among bulk Ge–Ga–Se glasses, but among like tellurides it did worse than assuming none. Other temperatures are unchecked, and many such glasses soften or crystallise below 600 K.", "at_300_k_w_per_m_k": 0.135, "along_x_y_and_z_at_300_k_w_per_m_k": [0.145, 0.131, 0.13], "by_temperature_w_per_m_k": {"100 K": 0.123, "150 K": 0.13, "200 K": 0.133, "250 K": 0.134, "300 K": 0.135, "400 K": 0.136, "500 K": 0.136, "600 K": 0.136}}, "dielectric_response": {"method": "Perturbation theory in r²SCAN+rVV10 by our DFT code, on one shifted k-point, with the ions' part from the harmonic modes at Γ. One soft mode can dominate that part in a cell.", "known_error": "These weren't checked against measurements, and defect levels in a quenched cell's gap can inflate them. In 99 chalcogenide cells the electronic constant was a median 6% above that of a method in VASP, and the static one 9%. In this cell, the program warned that the k-points may be too few for this response.", "electronic_dielectric_constant": 8.23, "static_dielectric_constant": 11.0, "mean_born_charges_e": {"Ge": 2.49, "P": 1.05, "Se": -1.15, "Te": -0.02}}, "run_times": ["r²SCAN+rVV10 relaxation, perturbation theory with a field and Allen–Feldman sums in our DFT code (100 atoms): 1,069 s on 16 vCPUs (AMD EPYC)."]}